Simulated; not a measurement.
{"material": "amorphous Sb₅₅Te₃₈Se₇", "family": "selector and phase-change alloys", "design": {"base": "Sb", "second": "Te", "second_percent": 38, "third": "Se", "third_percent": 7, "fourth": null, "fourth_percent": 0}, "nominal_atomic_percent": {"Sb": 55.0, "Se": 7.0, "Te": 38.0}, "method": "One cell of this glass, which learned potentials quenched from the melt and DFT then relaxed. One cell's values scatter about the glass's. The melts were cooled under a load, which was chosen to bring six trial glasses near their measured densities. So fast a quench leaves more disorder than a real glass has, and the composition may really crystallise or unmix. VASP then calculated the cells in r²SCAN+rVV10 at one k-point, without spin. A cell counts as relaxed if no force is over 0.15 eV/Å. A learned potential proposes how the ions follow a strain or a field, and directions in which it slides are pinned. That can leave one cell's modulus a fifth too high. The moduli are Voigt's averages, an upper bound. Neighbours are counted within 0.4 Å of the sum of their covalent radii but not across four-membered rings, and their means are over the atoms. The mean bond length averages each kind of bond's median. The formation energy is from the elements' crystals and molecules, whose runs had their own cutoff and k-meshes, with no correction. The electrons' responses are plain r²SCAN's. The spectrum is of independent electrons on a finer mesh, with the empty bands raised by HSE06's shift. Tauc's line is fitted where α is 100,000 to 400,000 per cm. The index is at 1550 nm, from that spectrum alone. The index leaves out the defects' absorption, below the Tauc gap or under 0.25 eV in r²SCAN. A nearly gapless cell's index can be a fifth from the others'.", "check_against_measurements": {"summary": "Against measurements on chalcogenide films and glasses, this method's mean error, and its root-mean-square error in a change, were: density 3% low and 4% (32 cases, and 1 with no value); Young's modulus 14% low and 20% (32 cases); index 7% high and 11% (18 cases); dielectric constant κ 4% high and 24% (8 cases, and 2 with no value); Tauc gap 22% low and 29% (27 cases). Over amorphous materials of all sorts, they were 1% high and 2% for 50 bond lengths, and 1% high and 13% for 53 coordination numbers. Between like materials the Tauc gap did no better than predicting no change. There were too few cases to judge dielectric constant κ. No formation energy or thermal conductivity was compared.", "properties": {"density": {"bar": "met", "least_change_taken_as_resolved": "10%"}, "Young's modulus": {"bar": "missed, with an error in a change of 20%, against a bar of 13% and 44% for predicting no change", "least_change_taken_as_resolved": "22%"}, "refractive index": {"bar": "missed, with an error in a change of 11%, against a bar of 3.5% and 22% for predicting no change", "least_change_taken_as_resolved": "13%"}, "mean bond length": {"bar": "missed, with an error in a change of 2.7% among films, against a bar of 2% and 22% for predicting no change", "least_change_taken_as_resolved": "4%"}, "mean coordination number": {"bar": "missed, with an error in a change of 13% (15% among films), against a bar of 10% and 69% for predicting no change", "least_change_taken_as_resolved": "17%"}}, "failed": {"Tauc gap, between like materials": "an error in a change of 29%, against a bar of 9% and 24% for predicting no change"}}, "atoms_in_the_cell": {"Sb": 56, "Se": 7, "Te": 39}, "density_g_per_cm3": 5.904, "youngs_modulus_gpa": 22.71, "mean_coordination": 2.627, "mean_bond_length_angstrom": 2.866, "formation_energy_ev_per_atom": 0.003, "bulk_modulus_gpa": 17.971, "shear_modulus_gpa": 8.806, "electronic_dielectric_constant": 20.921, "hse06_gap_between_levels_at_gamma_ev": 0.793, "failures": [], "structure_from_the_learned_potential": {"cubic_cell_side_angstrom": 14.87, "positions_angstrom": {"Sb": [[4.38, 6.191, 13.555], [12.161, 8.728, 2.231], [12.653, 6.02, 5.568], [2.732, 10.446, 11.429], [9.434, 3.303, 11.357], [6.473, 11.309, 1.984], [2.268, 12.584, 8.944], [13.443, 11.719, 4.53], [4.178, 12.582, 12.879], [2.155, 0.142, 7.274], [14.181, 7.783, 13.07], [8.98, 5.629, 9.775], [12.034, 3.342, 6.653], [3.436, 2.101, 4.303], [13.035, 2.572, 3.098], [1.432, 8.452, 8.894], [8.329, 7.483, 11.862], [8.589, 11.854, 7.457], [0.051, 1.182, 1.378], [10.678, 7.46, 7.098], [14.092, 8.886, 4.449], [9.519, 12.041, 14.008], [4.598, 12.069, 5.394], [8.111, 9.132, 4.736], [0.517, 12.024, 2.387], [1.427, 4.709, 14.051], [5.52, 0.474, 3.065], [6.078, 8.556, 13.624], [9.787, 9.465, 10.404], [10.195, 7.348, 14.056], [7.281, 1.557, 14.556], [11.021, 0.619, 8.299], [10.339, 0.92, 2.206], [6.994, 7.069, 1.773], [11.718, 12.858, 0.852], [14.288, 2.671, 13.848], [2.09, 4.911, 7.139], [1.181, 0.848, 11.618], [5.335, 9.193, 10.883], [2.128, 3.14, 1.975], [13.191, 4.172, 9.239], [2.834, 6.349, 4.74], [8.06, 6.219, 4.411], [6.415, 13.023, 9.045], [9.156, 3.787, 7.062], [11.495, 7.103, 9.801], [5.105, 4.56, 4.523], [13.265, 11.351, 8.141], [13.37, 0.015, 4.572], [12.373, 4.371, 0.289], [14.691, 12.011, 12.616], [0.189, 4.609, 3.65], [5.825, 6.275, 8.173], [8.082, 1.593, 5.489], [4.747, 3.389, 10.618], [10.159, 14.423, 12.319]], "Se": [[5.378, 3.945, 7.097], [4.198, 13.081, 2.897], [4.714, 11.236, 8.281], [0.08, 6.532, 7.667], [11.63, 9.792, 6.59], [0.518, 3.249, 5.891], [11.668, 5.489, 12.849]], "Te": [[10.602, 1.901, 14.451], [0.433, 5.707, 11.544], [10.253, 14.639, 5.462], [7.188, 0.206, 12.116], [8.473, 2.936, 3.038], [1.606, 9.489, 2.975], [14.537, 13.455, 10.133], [10.929, 11.211, 3.318], [4.496, 5.55, 1.448], [13.631, 10.741, 0.501], [4.604, 0.891, 0.46], [0.964, 10.536, 6.965], [8.619, 5.248, 0.326], [1.376, 14.332, 4.555], [3.143, 2.663, 12.843], [13.686, 14.785, 7.357], [13.895, 9.353, 10.191], [11.392, 10.261, 12.588], [1.913, 8.843, 13.688], [4.002, 8.014, 6.74], [3.671, 14.693, 10.514], [7.362, 12.572, 4.976], [4.381, 10.488, 0.228], [14.306, 6.605, 0.903], [12.049, 2.094, 10.8], [7.029, 11.412, 11.422], [10.571, 13.053, 9.769], [13.025, 14.184, 13.377], [4.902, 14.727, 6.604], [6.504, 4.277, 12.727], [0.854, 2.741, 9.373], [10.796, 6.129, 3.377], [1.755, 13.558, 14.063], [8.187, 1.984, 9.137], [7.616, 9.18, 7.572], [5.421, 9.312, 3.789], [8.728, 9.565, 1.24], [3.773, 6.031, 10.177], [8.206, 14.056, 1.198]]}}, "structure_relaxed_by_dft": {"cubic_cell_side_angstrom": 15.143, "positions_angstrom": {"Sb": [[4.565, 6.334, 13.849], [12.444, 8.87, 2.197], [12.7, 6.037, 5.734], [2.837, 10.535, 11.757], [9.617, 3.459, 11.634], [6.677, 11.509, 1.923], [2.286, 12.823, 9.138], [13.674, 11.73, 4.616], [4.252, 12.704, 13.18], [2.12, 0.039, 7.388], [14.551, 7.889, 13.346], [8.993, 5.815, 10.125], [12.106, 3.413, 6.872], [3.481, 2.107, 4.347], [13.312, 2.419, 3.264], [1.468, 8.503, 8.986], [8.57, 7.669, 12.285], [8.596, 12.072, 7.566], [0.082, 1.214, 1.419], [10.854, 7.627, 7.285], [14.419, 8.934, 4.403], [9.782, 12.286, 14.09], [4.728, 12.347, 5.418], [8.218, 9.274, 4.817], [0.438, 12.203, 2.422], [1.526, 4.786, 14.315], [5.62, 0.549, 3.105], [6.278, 8.747, 13.83], [9.895, 9.616, 10.618], [10.489, 7.516, 14.423], [7.49, 1.577, 14.792], [11.222, 0.737, 8.528], [10.615, 0.87, 2.29], [7.162, 7.237, 1.774], [11.963, 13.026, 0.776], [14.578, 2.776, 14.194], [2.022, 4.966, 7.223], [1.186, 0.885, 11.676], [5.422, 9.346, 11.096], [2.105, 3.206, 2.054], [13.479, 4.337, 9.38], [2.9, 6.297, 4.791], [8.166, 6.375, 4.432], [6.403, 13.188, 9.232], [9.286, 3.994, 7.361], [11.549, 7.192, 10.032], [5.201, 4.509, 4.625], [13.635, 11.382, 8.342], [13.736, 14.981, 4.639], [12.658, 4.455, 0.374], [14.939, 12.311, 12.768], [0.099, 4.557, 3.737], [5.826, 6.295, 8.2], [8.191, 1.854, 5.697], [4.924, 3.494, 10.922], [10.302, 14.77, 12.491]], "Se": [[5.298, 3.936, 7.206], [4.339, 13.407, 2.976], [4.687, 11.443, 8.439], [0.109, 6.737, 7.637], [11.814, 9.988, 6.899], [0.422, 3.31, 5.998], [11.904, 5.586, 13.236]], "Te": [[11.02, 1.936, 14.903], [0.464, 5.748, 11.808], [10.24, 15.048, 5.899], [7.368, 0.243, 12.328], [8.849, 2.948, 3.176], [1.639, 9.737, 3.056], [14.76, 13.741, 10.272], [11.172, 11.252, 3.326], [4.653, 5.798, 1.436], [13.879, 10.886, 0.42], [4.795, 1.108, 0.491], [1.019, 10.667, 7.14], [8.862, 5.429, 0.359], [1.395, 14.518, 4.596], [3.137, 2.707, 12.984], [13.811, 14.966, 7.44], [14.237, 9.38, 10.338], [11.619, 10.506, 12.674], [2.027, 8.912, 13.965], [4.098, 8.049, 6.672], [3.634, 15.08, 10.548], [7.511, 12.791, 5.048], [4.457, 10.783, 0.229], [14.704, 6.774, 0.867], [12.269, 2.439, 11.113], [7.127, 11.574, 11.552], [10.63, 13.476, 9.994], [13.292, 14.425, 13.683], [4.866, 14.94, 6.693], [6.631, 4.407, 13.04], [0.746, 2.724, 9.416], [10.947, 6.319, 3.509], [1.812, 13.817, 14.16], [8.394, 2.14, 9.383], [7.589, 9.405, 7.584], [5.593, 9.501, 3.698], [8.916, 9.842, 1.127], [3.89, 6.069, 10.301], [8.452, 14.397, 1.134]]}}, "run_times": ["melt and quench on a learned NEP in LAMMPS, and an anneal on PET-MAD-S 1.6, 6 runs (98 to 102 atoms): 1,082 to 1,608 s each on 4 vCPUs (AMD EPYC).", "r²SCAN+rVV10 relaxation in VASP, 3 runs (98 to 102 atoms): 667 to 1,516 s each on 16 vCPUs (AMD EPYC, Intel Xeon).", "r²SCAN response to a field in VASP (102 atoms): 3,274 s on 16 vCPUs (Intel Xeon).", "r²SCAN+rVV10 force constants in VASP (102 atoms): 1,073 s on 16 vCPUs (AMD EPYC).", "r²SCAN+rVV10 elastic constants in VASP, 3 runs (98 to 102 atoms): 1,074 to 1,442 s each on 16 vCPUs (AMD EPYC, Intel Xeon).", "HSE06 levels in VASP (102 atoms): 177 s on 16 vCPUs (AMD EPYC).", "r²SCAN optical spectrum in VASP (102 atoms): 394 s on 16 vCPUs (Intel Xeon)."]}